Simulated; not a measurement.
{"formula": "Ba4Au3Ga", "space_group": "Pmm2", "property": "Mössbauer parameters", "of": {"nucleus": "197Au"}, "method": {"name": "r²SCAN", "program": "dft", "known_error": "Those of linear gold(I) were 11 to 38% too small, and those of square-planar gold(III) up to 1.9 mm/s off, most of all where the measured one is near zero."}, "notes": ["Spin–orbit coupling is left out, which can move the gradients at and beside Au. In our tests it moved some heavy elements' by next to nothing, and Bi's in Bi₂Se₃ by over half.", "Where the asymmetry is near 1, the signs and Vzz's axis say little.", "The line was fitted to shifts from −1.47 to +2.45 mm/s, so one outside that range may be further off."], "values": {"sites": {"Au1": {"isomer_shift_mm_per_s": null, "quadrupole_splitting_mm_per_s": -1.04, "Vzz_1e21_V_per_m2": -9.23, "asymmetry": 0.62, "Vzz_axis": "along b"}, "Au2": {"isomer_shift_mm_per_s": null, "quadrupole_splitting_mm_per_s": 1.11, "Vzz_1e21_V_per_m2": 9.2, "asymmetry": 0.92, "Vzz_axis": "along a"}, "Au3": {"isomer_shift_mm_per_s": null, "quadrupole_splitting_mm_per_s": -4.1, "Vzz_1e21_V_per_m2": -34.2, "asymmetry": 0.91, "Vzz_axis": "along b"}}}, "structure": {"cell": {"a": 4.603, "b": 4.892, "c": 12.148}, "sites": [["Ba", "1a", 0, 0, 0], ["Ba", "1b", 0, 0.5, 0.2844], ["Ba", "1c", 0.5, 0, 0.5059], ["Ba", "1d", 0.5, 0.5, 0.7765], ["Au", "1a", 0, 0, 0.7148], ["Au", "1b", 0, 0.5, 0.5659], ["Au", "1c", 0.5, 0, 0.1977], ["Ga", "1d", 0.5, 0.5, 0.0839]], "relaxed_in": "r²SCAN", "starting_structure": "a calculated one from the Alexandria database"}, "ground_state": {"method": "r²SCAN", "program": "dft", "energy_above_hull_meV_per_atom": 39, "magnetic_order": "none"}, "notes_on_the_results": {"notes": ["The parameters are for atoms at rest. Velocities are for the γ ray of 77.3 keV. The splitting has the sign of eQVzz, for the ground level's tabulated quadrupole moment Q of +547 mb (Stone, IAEA, INDC(NDS)-0833, 2021). A site's number counts its element's sites in the structure's order.", "At Au1 the isomer shift comes out as +6.82 mm/s.", "At Au2 the isomer shift comes out as +6.91 mm/s.", "At Au3 the isomer shift comes out as +5.81 mm/s.", "By Löwdin's projections in the DFT code, Au1's d orbitals hold 9.72 electrons, and dxy + dx²−y² − (dxz + dyz)/2 − dz² is 0.00, with z along the axis of Vzz; Au2's d orbitals hold 9.72 electrons, and dxy + dx²−y² − (dxz + dyz)/2 − dz² is 0.00, with z along the axis of Vzz; Au3's d orbitals hold 9.65 electrons, and dxy + dx²−y² − (dxz + dyz)/2 − dz² is +0.04, with z along the axis of Vzz. These counts move charge from anions to cations, so they compare only between sites with like neighbours, and to about 0.03 electron. A positive imbalance makes Vzz more positive, but uneven p orbitals, which aren't counted, often outweigh it.", "The isomer shift is against a source in Pt, from the density at the nucleus by a straight line that is fitted to the measured shifts of 12 sites. It misses those by nearly a fifth of their range, so the shift isn't given as a value."]}, "run_times": {"this_property": ["r²SCAN single point with electric field gradients (8 atoms, 1,430 k-points): 2.0 min on 4 vCPUs (Intel Xeon).", "r²SCAN single point with electric field gradients on a coarser k-mesh as a check (8 atoms, 704 k-points): 90 s on 4 vCPUs (Intel Xeon).", "r²SCAN single point (8 atoms, 336 k-points): 65 s on 4 vCPUs (AMD EPYC).", "Together these used 19 vCPU-minutes."]}}